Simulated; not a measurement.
{"formula": "Cs2NaAl3F12", "space_group": "R-3m", "property": "Bader charges", "method": {"name": "r²SCAN, with Bader's analysis of the density", "program": "our DFT code", "known_error": "In our tests on over 100 crystals, our DFT code's and VASP's mean charges of an element differed by 0.01 e in the median, and by about 0.3 e at most, in perchlorates, where our DFT code's match a calculation with all the electrons."}, "notes": ["A Bader charge is not an oxidation state: in a salt it's usually smaller, and in an alloy it also counts how the atoms share the space.", "Our own script averages the atoms' charges, and gives any maximum of the density on a bond between two like atoms of a non-metal or metalloid to those atoms.", "The remaining notes are on the crystal's structure and ground state.", "The gap of a halide in r²SCAN is typically 25 to 35% too narrow, by our tests."], "values": {"mean_charges_e": {"Cs": 0.94, "Na": 0.91, "Al": 2.64, "F": -0.89}, "mean_basin_volumes_Å3": {"Cs": 35.5, "Na": 7.9, "Al": 3.0, "F": 14.3}}, "structure": {"cell": {"a": 7.026, "c": 18.229}, "sites": [["Cs", "6c", 0, 0, 0.3785], ["Na", "3a", 0, 0, 0], ["Al", "9d", 0.5, 0, 0.5], ["F", "18h", 0.1251, 0.8749, 0.173], ["F", "18h", 0.1545, 0.8455, 0.9295]], "relaxed_in": "r²SCAN", "starting_structure": "a measured one from the Crystallography Open Database"}, "ground_state": {"method": "r²SCAN", "program": "our DFT code", "energy_above_hull_meV_per_atom": 0, "magnetic_order": "none"}, "run_times": {"this_property": ["Our DFT code, r²SCAN single point with Bader charges (18 atoms, 162 k-points): 20 s on 4 vCPUs (AMD EPYC)."]}}